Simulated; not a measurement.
{"formula": "BaSn2Te4", "space_group": "I422", "property": "plasma frequency and Fermi velocity", "method": {"name": "r²SCAN+rVV10", "program": "The DFT code and BoltzTraP2 26.3.1", "known_error": "In our tests on 28 metals, its plasma frequencies missed the measured ones by 13% in the median and were mostly too high, most of all in the magnets Fe and FeSn, at 1.7 and 2.6 times the measured."}, "notes": ["BoltzTraP2 interpolated the bands from 196 irreducible k-points. The sums over the Fermi surface are at 300 K, without spin–orbit coupling. The plasma frequency is Drude's, unscreened. All electrons are taken to have one mean free path λ, which isn't calculated. Correlations that make electrons heavier are left out."], "values": {"plasma_frequency_eV": 3.13, "rms_fermi_velocity_1e5_m_per_s": 7.38, "resistivity_times_mean_free_path_1e-16_ohm_m2": 38.4, "lowest_plasma_frequency_eV": 2.23, "highest_plasma_frequency_eV": 4.41, "resistivity_times_mean_free_path_along_best_axis_1e-16_ohm_m2": 20.1, "resistivity_times_mean_free_path_along_worst_axis_1e-16_ohm_m2": 70.9}, "structure": {"cell": {"a": 8.498, "c": 7.31}, "sites": [["Ba", "2a", 0, 0, 0], ["Sn", "4c", 0, 0.5, 0], ["Te", "8j", 0.1895, 0.6895, 0.25]], "relaxed_in": "r²SCAN+rVV10", "starting_structure": "a calculated one from the Alexandria database"}, "ground_state": {"method": "r²SCAN+rVV10", "program": "dft", "energy_above_hull_meV_per_atom": 98, "magnetic_order": "none"}, "notes_on_the_results": {"notes": ["The plasma frequency is 2.23 eV in the ab plane and 4.41 along c, with a root mean square of 3.13. On their own k-mesh, these sums have 0.26 states per eV and atom at the Fermi level.", "The resistivity times λ is 70.9 × 10⁻¹⁶ Ω m² in the ab plane and 20.1 along c, with a harmonic mean of 38.4."]}, "run_times": {"this_property": ["r²SCAN+rVV10 single point with band energies (7 atoms, 192 k-points, bands at 40 k-points): 23 s on 4 vCPUs (Intel Xeon).", "r²SCAN+rVV10 single point with band energies, 4 runs (7 atoms, 192 k-points): from 12 s (bands at 84 k-points) to 29 s (bands at 320 k-points) on 16 vCPUs (AMD EPYC), summing to 83 s.", "BoltzTraP2, band interpolation and Boltzmann transport, 3 runs (7 atoms, 2 bands): from 4 s (40 irreducible k-points) to 4 s (196 irreducible k-points) on 4 vCPUs (AMD EPYC), summing to 12 s.", "Together these used 24 vCPU-minutes."]}}